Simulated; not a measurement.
{"formula": "MgZn7O8", "space_group": "Cm", "property": "infrared spectrum", "method": {"name": "r²SCAN, from the harmonic vibrations at Γ and the Born charges", "program": "dft", "known_error": "In our tests of r²SCAN on 200 measured infrared and Raman lines of 41 crystals, half of the frequencies were within 1.6% and nine in ten within 7%, soft ones worst, but no intensity was compared with a measurement."}, "notes": ["By symmetry, the optical modes are 26A′ + 19A″, seen in both Raman and infrared spectra.", "Only a few kinds of bond are examined in naming a mode's motion, so it may also stretch others.", "The lines are at their harmonic, transverse frequencies. Stability away from Γ wasn't calculated. Intensities are areas, averaged over directions and for a mole of the formula as it's written. A relative one has the largest as 100. Brackets give the direction of the field that is absorbed. Only the main shares of the kinetic energy are given.", "The remaining notes are on the crystal's structure and ground state.", "The gap of an oxide of Zn, Cd, In or tetravalent Sn in r²SCAN is often half the real one."], "caution": "Some of these results are doubtful; see the notes after them.", "values": {"infrared_active_lines": 45, "strongest_line_cm-1": 382, "its_intensity_km_per_mol": 2397, "total_intensity_km_per_mol": 8034, "highest_polar_longitudinal_frequency_cm-1": 604, "lines": [{"frequency_cm-1": 89, "symmetry": "A″ (∥ b)", "relative_intensity": 0, "raman_active": true, "kinetic_energy": "Zn 85%"}, {"frequency_cm-1": 97, "symmetry": "A′ (⊥ b)", "relative_intensity": 0, "raman_active": true, "kinetic_energy": "Zn 84%"}, {"frequency_cm-1": 98, "symmetry": "A″ (∥ b)", "relative_intensity": 0, "raman_active": true, "kinetic_energy": "Zn 82%, O 15%"}, {"frequency_cm-1": 110, "symmetry": "A″ (∥ b)", "relative_intensity": 0, "raman_active": true, "kinetic_energy": "Zn 89%"}, {"frequency_cm-1": 111, "symmetry": "A′ (⊥ b)", "relative_intensity": 0, "raman_active": true, "kinetic_energy": "Zn 89%"}, {"frequency_cm-1": 115, "symmetry": "A″ (∥ b)", "relative_intensity": 0, "raman_active": true, "kinetic_energy": "Zn 88%"}, {"frequency_cm-1": 116, "symmetry": "A′ (⊥ b)", "relative_intensity": 0, "raman_active": true, "kinetic_energy": "Zn 86%"}, {"frequency_cm-1": 116, "symmetry": "A″ (∥ b)", "relative_intensity": 0, "raman_active": true, "kinetic_energy": "Zn 89%"}, {"frequency_cm-1": 117, "symmetry": "A′ (⊥ b)", "relative_intensity": 0, "raman_active": true, "kinetic_energy": "Zn 86%"}, {"frequency_cm-1": 126, "symmetry": "A″ (∥ b)", "relative_intensity": 0, "raman_active": true, "kinetic_energy": "Zn 85%"}, {"frequency_cm-1": 134, "symmetry": "A′ (⊥ b)", "relative_intensity": 0, "raman_active": true, "kinetic_energy": "Zn 76%"}, {"frequency_cm-1": 142, "symmetry": "A′ (⊥ b)", "relative_intensity": 0, "raman_active": true, "kinetic_energy": "Zn 67%, Mg 17%, O 17%"}, {"frequency_cm-1": 150, "symmetry": "A″ (∥ b)", "relative_intensity": 0, "raman_active": true, "kinetic_energy": "Zn 71%"}, {"frequency_cm-1": 183, "symmetry": "A′ (⊥ b)", "relative_intensity": 0, "raman_active": true, "kinetic_energy": "Zn 82%"}, {"frequency_cm-1": 241, "symmetry": "A′ (⊥ b)", "relative_intensity": 0, "raman_active": true, "kinetic_energy": "Zn 94%"}, {"frequency_cm-1": 259, "symmetry": "A′ (⊥ b)", "relative_intensity": 0, "raman_active": true, "kinetic_energy": "Zn 99%"}, {"frequency_cm-1": 261, "symmetry": "A′ (⊥ b)", "relative_intensity": 0, "raman_active": true, "kinetic_energy": "Zn 99%"}, {"frequency_cm-1": 265, "symmetry": "A″ (∥ b)", "relative_intensity": 0, "raman_active": true, "kinetic_energy": "Zn 99%"}, {"frequency_cm-1": 315, "symmetry": "A′ (⊥ b)", "relative_intensity": 4, "raman_active": true, "kinetic_energy": "Zn 48%, Mg 33%, O 19%"}, {"frequency_cm-1": 322, "symmetry": "A′ (⊥ b)", "relative_intensity": 4, "raman_active": true, "kinetic_energy": "Zn 45%, Mg 35%, O 20%"}, {"frequency_cm-1": 329, "symmetry": "A″ (∥ b)", "relative_intensity": 4, "raman_active": true, "kinetic_energy": "Zn 48%, Mg 33%, O 20%"}, {"frequency_cm-1": 382, "symmetry": "A′ (⊥ b)", "relative_intensity": 100, "raman_active": true, "kinetic_energy": "O 78%, Zn 17%", "motion": "stretches Zn–O"}, {"frequency_cm-1": 405, "symmetry": "A″ (∥ b)", "relative_intensity": 89, "raman_active": true, "kinetic_energy": "O 81%, Zn 17%", "motion": "stretches Zn–O"}, {"frequency_cm-1": 405, "symmetry": "A′ (⊥ b)", "relative_intensity": 90, "raman_active": true, "kinetic_energy": "O 81%, Zn 17%", "motion": "stretches Zn–O"}, {"frequency_cm-1": 428, "symmetry": "A″ (∥ b)", "relative_intensity": 0, "raman_active": true, "kinetic_energy": "O 86%", "motion": "stretches Zn–O"}, {"frequency_cm-1": 431, "symmetry": "A′ (⊥ b)", "relative_intensity": 0, "raman_active": true, "kinetic_energy": "O 88%", "motion": "stretches Zn–O"}, {"frequency_cm-1": 435, "symmetry": "A′ (⊥ b)", "relative_intensity": 3, "raman_active": true, "kinetic_energy": "O 87%", "motion": "stretches Zn–O"}, {"frequency_cm-1": 442, "symmetry": "A″ (∥ b)", "relative_intensity": 2, "raman_active": true, "kinetic_energy": "O 87%", "motion": "stretches Zn–O"}, {"frequency_cm-1": 447, "symmetry": "A″ (∥ b)", "relative_intensity": 0, "raman_active": true, "kinetic_energy": "O 88%", "motion": "stretches Zn–O"}, {"frequency_cm-1": 448, "symmetry": "A′ (⊥ b)", "relative_intensity": 0, "raman_active": true, "kinetic_energy": "O 88%", "motion": "stretches Zn–O"}, {"frequency_cm-1": 452, "symmetry": "A″ (∥ b)", "relative_intensity": 0, "raman_active": true, "kinetic_energy": "O 88%", "motion": "stretches Zn–O"}, {"frequency_cm-1": 453, "symmetry": "A′ (⊥ b)", "relative_intensity": 0, "raman_active": true, "kinetic_energy": "O 89%", "motion": "stretches Zn–O"}, {"frequency_cm-1": 454, "symmetry": "A″ (∥ b)", "relative_intensity": 0, "raman_active": true, "kinetic_energy": "O 89%", "motion": "stretches Zn–O"}, {"frequency_cm-1": 469, "symmetry": "A″ (∥ b)", "relative_intensity": 1, "raman_active": true, "kinetic_energy": "O 89%", "motion": "stretches Zn–O"}, {"frequency_cm-1": 480, "symmetry": "A′ (⊥ b)", "relative_intensity": 3, "raman_active": true, "kinetic_energy": "O 90%", "motion": "stretches Zn–O"}, {"frequency_cm-1": 511, "symmetry": "A′ (⊥ b)", "relative_intensity": 7, "raman_active": true, "kinetic_energy": "O 76%, Mg 22%", "motion": "stretches Mg–O and Zn–O"}, {"frequency_cm-1": 519, "symmetry": "A′ (⊥ b)", "relative_intensity": 9, "raman_active": true, "kinetic_energy": "O 75%, Mg 22%", "motion": "stretches Mg–O and Zn–O"}, {"frequency_cm-1": 523, "symmetry": "A″ (∥ b)", "relative_intensity": 11, "raman_active": true, "kinetic_energy": "O 70%, Mg 29%", "motion": "stretches Mg–O and Zn–O"}, {"frequency_cm-1": 539, "symmetry": "A′ (⊥ b)", "relative_intensity": 0, "raman_active": true, "kinetic_energy": "O 96%"}, {"frequency_cm-1": 545, "symmetry": "A′ (⊥ b)", "relative_intensity": 1, "raman_active": true, "kinetic_energy": "O 94%", "motion": "stretches Zn–O"}, {"frequency_cm-1": 548, "symmetry": "A′ (⊥ b)", "relative_intensity": 0, "raman_active": true, "kinetic_energy": "O 98%", "motion": "stretches Zn–O"}, {"frequency_cm-1": 549, "symmetry": "A″ (∥ b)", "relative_intensity": 0, "raman_active": true, "kinetic_energy": "O 99%", "motion": "stretches Zn–O"}, {"frequency_cm-1": 551, "symmetry": "A′ (⊥ b)", "relative_intensity": 0, "raman_active": true, "kinetic_energy": "O 94%"}, {"frequency_cm-1": 553, "symmetry": "A′ (⊥ b)", "relative_intensity": 1, "raman_active": true, "kinetic_energy": "O 88%"}, {"frequency_cm-1": 554, "symmetry": "A″ (∥ b)", "relative_intensity": 1, "raman_active": true, "kinetic_energy": "O 92%", "motion": "stretches Zn–O"}]}, "structure": {"cell": {"a": 10.398, "b": 6.478, "c": 7.649, "beta": 132.82}, "sites": [["Mg", "2a", 0, 0, 0], ["Zn", "2a", 0.0854, 0, 0.6678], ["Zn", "2a", 0.5023, 0, 0.0019], ["Zn", "2a", 0.5832, 0, 0.6656], ["Zn", "4b", 0.2499, 0.2514, 0.4994], ["Zn", "4b", 0.3349, 0.2482, 0.167], ["O", "2a", 0.1894, 0, 0.9999], ["O", "2a", 0.2754, 0, 0.6672], ["O", "2a", 0.6926, 0, 0.0006], ["O", "2a", 0.775, 0, 0.6682], ["O", "4b", 0.0245, 0.2493, 0.166], ["O", "4b", 0.441, 0.2505, 0.5001]], "relaxed_in": "r²SCAN", "starting_structure": "an ordered model of a disordered alloy, made by putting other elements into a structure from the Materials Project or the Crystallography Open Database and relaxing it with the learned potential PET-OMat"}, "ground_state": {"method": "r²SCAN", "program": "dft", "energy_above_hull_meV_per_atom": 12, "magnetic_order": "none"}, "notes_on_the_results": {"notes": ["The second strongest line, at 405 cm⁻¹, is 90% as strong as the strongest, so a small error could make them change places.", "The Born charges, as means over directions and each element's atoms, are 1.93 for Mg, 2.08 for Zn and −2.06 for O."]}, "run_times": {"this_property": ["r²SCAN DFPT Γ-point phonons, permittivity and Born charges with their ground state (16 atoms, 96 k-points, 336-point k-mesh for the density and further k-points of its own for the field's response): 19 min on 4 vCPUs (Intel Xeon Platinum 8488C)."]}}